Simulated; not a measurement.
{"formula": "Sr2MgPd4Sn3", "space_group": "P-4m2", "property": "orbital make-up of the electronic states", "method": {"name": "r²SCAN, with Löwdin's projections of the states", "program": "our DFT code", "known_error": "In our tests on 61 crystals, our DFT code and VASP agreed within 0.05 eV on a centre and 1 point on a share nine times in ten, but another choice of orbitals often changes a share by 10 to 60% of itself, and typically moves a centre by 0.1 eV, or by 0.3 for an early metal's d and 0.7 for a metal's p."}, "notes": ["Our DFT code projects the states on free atoms' orbitals, made orthogonal by Löwdin's method, and our own script averages over energy, so counts and shares are approximate.", "A shell's centre is the mean energy of the middle 80% of its filled states, over all its element's atoms, and its marks are the means around their 10% and 90% points. Its count includes its share of the bonds, so a formally empty shell has one too.", "Energies are from the Fermi level, and states are counted down to −12 eV, or −17 for Sn 5s and Sn 5p. A shell may have gaps between its marks, so its centre is a mean and needn't be a level. Weight in a distant band can pull a mark far out, and the centre too.", "Densities of states are of both spins, and are converged to about 5%, except beside narrow peaks and in dips. Those at the Fermi level are averaged over about 0.1 eV, so beside a steep edge they take in its tail.", "The rest of the states lies in shells that aren't named, such as most elements' outer s, or in no orbital, as between the atoms. Most metals' empty p shells aren't projected on, so their neighbours' counts and shares take in part of that weight.", "The empty d shell of Sr is projected on for the shares, and not for the counts.", "The d shell of Sr is wide enough to take in part of the neighbours' states, so its weight at the Fermi level can be too high.", "These states are calculated without spin–orbit coupling, which would split Sn 5p."], "values": {"filled_shells": {"Pd 4d": {"electrons_per_atom": 9.5, "centre_eV": -3.2, "lower_mark_eV": -4.2, "upper_mark_eV": -2.1}, "Sn 5s": {"electrons_per_atom": 1.5, "centre_eV": -7.57, "lower_mark_eV": -8.7, "upper_mark_eV": -2.2}, "Sn 5p": {"electrons_per_atom": 3.1, "centre_eV": -2.64, "lower_mark_eV": -4.6, "upper_mark_eV": -0.4}}, "states_at_the_fermi_level_per_eV_per_atom": 0.52, "mean_states_per_eV_per_atom_in_ranges_from_the_fermi_level": {"−1.5 to 0 eV": 0.46, "−0.3 to 0 eV": 0.51, "0 to 0.3 eV": 0.52, "0 to 1.5 eV": 0.41}, "shares_at_the_fermi_level_percent": {"Sn 5p": 44, "Pd 4d": 20, "Sr 4d": 20, "Sn 5s": 3, "the rest": 13}, "states_at_the_fermi_level_per_eV_per_atom_of_its_element": {"Sr 4d": 0.52, "Pd 4d": 0.26, "Sn 5s": 0.046, "Sn 5p": 0.76}}, "structure": {"cell": {"a": 4.617, "c": 10.786}, "sites": [["Sr", "2g", 0, 0.5, 0.2578], ["Mg", "1a", 0, 0, 0], ["Pd", "1c", 0.5, 0.5, 0.5], ["Pd", "1d", 0, 0, 0.5], ["Pd", "2g", 0, 0.5, 0.8702], ["Sn", "1b", 0.5, 0.5, 0], ["Sn", "2g", 0, 0.5, 0.6244]], "relaxed_in": "r²SCAN", "starting_structure": "a calculated one from the Alexandria database"}, "ground_state": {"method": "r²SCAN", "program": "our DFT code", "energy_above_hull_meV_per_atom": 17, "magnetic_order": "none"}, "notes_on_the_results": {"notes": ["Within 1.5 eV of the Fermi level the density of states, per eV and atom and averaged over about 0.1 eV, is highest (0.57) at −0.70 eV. Within 1.5 eV of the Fermi level it is lowest (0.29) at −1.20 eV."]}, "run_times": {"this_property": ["Our DFT code, r²SCAN single point with density of states, 2 runs (10 atoms, 256 k-points, 1,176-point k-mesh for the density of states): 38 to 44 s each on 16 vCPUs (AMD EPYC).", "Of these, the runs added for the analysis of the shells (methods run: r²SCAN) used 10 vCPU-minutes.", "Of these, the runs added for the analysis of the Fermi level (methods run: r²SCAN) used 12 vCPU-minutes.", "A calculation may also rest on runs that weren't added for it."]}}